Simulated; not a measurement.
{"formula": "ScSI", "space_group": "Pmmn", "property": "relaxed structure and ground state", "method": {"name": "BLYP", "program": "dft", "in_general": "The crystal is relaxed with density functional theory in a plane-wave PAW code, using BLYP, a GGA functional, with spin. DFT starts from a learned potential's guess (PET-MAD or PET-OMat) where that lies near the starting structure, and from the starting structure too where the guess goes far. A few collinear magnetic orders are tried wherever a moment survives, and the relaxation keeps the starting symmetry unless such an order lowers it. All this is at 0 K, for perfectly ordered crystals, without zero-point energy, spin–orbit coupling, a Hubbard U or long-range dispersion forces.", "caveats": ["Spin–orbit coupling, which is left out, may narrow this gap. In our tests on 207 iodides, pooled over methods from PBE and r²SCAN to hybrids and G₀W₀, it took 0.2 eV off the gap in the median, and up to 0.5."]}, "caution": "Some of these results are doubtful; see the notes after them.", "structure": {"origin_choice": 2, "cell": {"a": 4.011, "b": 5.152, "c": 15.226}, "sites": [["Sc", "2a", 0.25, 0.25, 0.069], ["S", "2b", 0.25, 0.75, 0.0414], ["I", "2b", 0.25, 0.75, 0.7896]], "relaxed_in": "BLYP", "starting_structure": "a calculated one, made by putting other elements into a structure from the Materials Project or the Crystallography Open Database and relaxing it with the learned potential PET-OMat", "before_relaxation": {"space_group": "Pmmn", "origin_choice": 2, "cell": {"a": 3.927, "b": 5.105, "c": 10.147}, "sites": [["Sc", "2a", 0.25, 0.25, 0.0992], ["S", "2b", 0.25, 0.75, 0.0671], ["I", "2b", 0.25, 0.75, 0.6909]]}}, "values": {"volume_Å3_per_atom": 52.44, "density_g_per_cm3": 2.15, "formation_energy_eV_per_atom": -1.74, "band_gap_eV": 1.85, "least_direct_gap_eV": 1.85, "magnetic_order": "none"}, "notes_on_the_results": {"notes": ["Relaxed ScSI: space group Pmmn, 6 atoms in the primitive cell, 52.44 Å³ per atom, 2.15 g/cm³", "Neighbours: Sc has 4 S (2 at 2.61 and 2 at 2.62 Å) and 2 I at 2.94 Å [ScS₄I₂ octahedron, angles 84 to 100°]. S has 4 Sc (2 at 2.61 and 2 at 2.62 Å). I has 2 Sc at 2.94 Å (86° apart). The shortest Sc–Sc distance is 3.88 Å.", "The strongest bonds, judged by their lengths, form layers.", "DFT ends in this structure both from the starting structure and from a learned potential's guess.", "Formation energy: −1.740 eV per atom, from hcp Sc (space group P6_3/mmc), orthorhombic S₈ (space group Fddd) and solid I₂ (space group Cmce).", "Magnetism: no moments survive from a start with parallel spins.", "Band gap (BLYP): 1.85 eV, direct, at Γ. Spin–orbit coupling, which is left out, may narrow this gap. In our tests on 207 iodides, pooled over methods from PBE and r²SCAN to hybrids and G₀W₀, it took 0.2 eV off the gap in the median, and up to 0.5."], "on_the_method": {"caveats": ["Its layers, chains or molecules are all but unbound in this functional, so its volume probably depends on where the relaxation stopped."]}}, "run_times": {"this_calculation": ["BLYP single point, 2 runs (6 atoms, 48 k-points, spin-polarised): 5 s each on 4 vCPUs (AMD EPYC).", "BLYP relaxation, 7 runs (6 atoms): from 4 s (24 k-points, 2 steps) to 55 s (48 k-points, 26 steps) on 4 vCPUs, summing to 2.3 min.", "BLYP single point with band energies, 2 runs (6 atoms, 32 k-points, cell with vacuum): 4 s (bands at 8 k-points) and 6 s (bands at 58 k-points) on 4 vCPUs (AMD EPYC).", "Together these used 10 vCPU-minutes."]}}